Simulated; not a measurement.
{"material": "A free film of monoclinic (P2₁/c) ZrO2 with (-111) faces, 5 layers of cations thick, at its crystal's own lattice, with 4 × (HF taken up) on each face of the cell", "series": ["A free film of monoclinic (P2₁/c) ZrO2 with (-111) faces, 5 layers of cations thick, at its crystal's own lattice, with both faces ended alike. What changes is the ending.", "A free film of a compound in the phase monoclinic (P2₁/c) with (-111) faces, 5 layers of cations thick, at its crystal's own lattice, with 4 × (HF taken up) on each face of the cell. What changes is the compound.", "A free film of monoclinic (P2₁/c) ZrO2 with (-111) faces, 5 layers of cations thick, at its crystal's own lattice, with n × (HF taken up) on each face of the cell. What changes is the number n.", "A free film of ZrO2 with faces that come from the fluorite cube's {111}, 5 layers of cations thick, at its crystal's own lattice, with 4 × (HF taken up) on each face of the cell. What changes is the phase and its face."], "method": "Plane-wave PAW DFT in VASP 6.6.1, with static nuclei and a 600 eV cutoff, on a neutral periodic film of Zr20O40F8H8 with 14 Å of vacuum and a dipole correction. It was cut from the crystal's r²SCAN+rVV10 structure (indexed on a cell of 5.130, 5.234 and 5.291 Å at 90.0°, 99.1° and 90.0°), with a face of 6.760 × 7.328 Å at 63.6°. Energies are on a 1×2 k-mesh that is shifted off Γ. Levels are on a 2×2 one with Γ, which can miss a band's edge, and so are HSE06's energies, as differences from r²SCAN+rVV10's. One-shot HSE06 is HSE06's energy and levels on r²SCAN+rVV10's orbitals, without self-consistency. There is no vibrational energy, substrate or electrode. The learned potential PET-MAD, with an electrostatic term of ours, relaxed 912 arrangements of a face on 1 cut of the crystal, with the inside held, and then 48 whole films. It also relaxed 8 starts made from the forms that like films take at another thickness or strain, in a smaller cell or in a like compound. This film comes from such a start. With steps from PET-MAD, r²SCAN+rVV10 relaxed 8 structures, and this is the lowest that keeps the phase. The others ended +0.10, +0.22, +0.35, +0.39, +0.66, +0.72 and +0.72 eV from it. No larger cell was searched, and no other phase unless this film or a like one fell into it. Every atom was free, with no symmetry. The other functionals' values are single points on that structure and on its crystal's. By our own marks, a film keeps its phase if at most a twentieth of its middle layers' bonds break, as few are new, and as vectors they lie within 0.42 Å of the crystal's on average. A bond that moves by over 1.2 Å counts as broken.", "known_errors": ["We have no measured energy for this sort of ending.", "The crystals' ionisation energies in HSE06, one-shot or self-consistent, against 9 from photoemission on oxides and GaN: 7% off on average (our mark is 10%), and 3 are too large in size; the changes between them are 71% off (mark 50%), and 24 of 27 go the right way. This missed our marks.", "A search with twice the effort, from another seed, found a lower form, by over 0.02 J/m², in 3 of 34 films with an ending or moved ions that keep their phase. The largest gain was 0.09 J/m², or 8% of their mean surface energy.", "The records give the forms so found, but a film with no such start may have missed as much.", "With hydrogen on the faces, the levels depend on which of several nearly tied arrangements is lowest. In 33 of our first 94 watered films with several forms, those within 0.1 eV of each other differed by over 0.5 eV in the vacuum's step, and by up to 1.9 eV, or 30% of an ionisation energy.", "In PBEsol, Quantum ESPRESSO's energies for each area differ from VASP's by 1.1% on average, in 82 of our bare films.", "On average over the 319 of our bare ZrO2 films that had both, one-shot HSE06 differs from self-consistent HSE06 by 0.2% in the energy for each area, +0.05 eV (+0.6%) in the ionisation energy and +0.12 eV (+2.4%) in the gap."], "thickness_at_the_crystal's_density_nm": 1.58, "r²SCAN+rVV10_phase": "Of the 50 bonds that its middle has as cut, it has broken 0, and it has made 0 new. As vectors they lie 0.05 Å from the crystal's. The coordination there is 6.7. So it keeps its phase.", "energies": {"about": "The film's energy over that of its crystal and the gases, for the area of its two faces, so it's their mean. The cell takes up 8 HF, as free molecules at 0 K.", "surface_energy_J_per_m2": {"r²SCAN+rVV10": -1.092, "r²SCAN": -1.146, "PBEsol": -1.032, "LDA": -1.339, "one-shot HSE06": -0.963}, "the_compound's_usual_phase": "monoclinic (P2₁/c)", "the_film's_energy_over_that_phase's_crystal_and_the_gases_meV_per_cation": {"r²SCAN+rVV10": -302.5, "r²SCAN": -317.5, "PBEsol": -285.9, "LDA": -371.0, "one-shot HSE06": -266.7}, "coverage": "9.01 × (HF taken up) per nm²", "energy_of_the_change_from_the_bare_film_eV": {"for": "each (HF taken up)", "r²SCAN+rVV10": -1.7, "r²SCAN": -1.583, "PBEsol": -1.464, "LDA": -1.823, "one-shot HSE06": -1.389, "methods_agree_on_the_sign": "yes"}}, "r²SCAN+rVV10_stress": {"about": "The film's stress beyond its crystal's, as the mean of its two faces. It's positive where a face would shrink, and x is along the cell's first axis.", "surface_stress_N_per_m": {"xx": -0.36, "yy": -0.57, "xy": -0.22}}, "levels_eV": {"the_top's_vacuum_over_the_bottom's": {"r²SCAN+rVV10": 0.0, "r²SCAN": 0.0, "PBEsol": 0.0, "LDA": 0.0}, "about_the_edges": "Against the vacuum beside each face. The film's own edges are its last filled and first empty levels, wherever in the film they lie. The crystal's edges are those of the bulk, placed by the mean potential at the middle layers' cations, so they leave out surface states and confinement.", "the_film's_own_edges": {"r²SCAN+rVV10": {"top": {"ionisation_energy": 6.84, "electron_affinity": 2.55}, "bottom": {"ionisation_energy": 6.84, "electron_affinity": 2.55}, "gap": 4.29}, "one-shot HSE06": {"top": {"ionisation_energy": 7.57, "electron_affinity": 2.11}, "bottom": {"ionisation_energy": 7.57, "electron_affinity": 2.11}, "gap": 5.46}}, "the_crystal's_edges": {"r²SCAN+rVV10": {"top": {"ionisation_energy": 6.76, "electron_affinity": 2.61}, "bottom": {"ionisation_energy": 6.76, "electron_affinity": 2.61}, "gap": 4.15}, "one-shot HSE06": {"top": {"ionisation_energy": 7.49, "electron_affinity": 2.18}, "bottom": {"ionisation_energy": 7.49, "electron_affinity": 2.18}, "gap": 5.31}}, "change_in_the_crystal's_ionisation_energy_from_the_bare_film_as_the_faces'_mean": {"r²SCAN+rVV10": -0.4, "one-shot HSE06": -0.4, "methods_agree_on_the_sign": "yes"}}, "r²SCAN+rVV10_structure": {"about": "Coordinations are Hoppe's effective ones, with their weighted bond lengths. An anion's charge is Bader's, with its hydrogens'. A face's anions are those down to 1.2 Å under its outer layer of cations.", "space_group_within_0.05_A": "P-1", "its_cut_leaves_two_like_faces": true, "the_crystal": {"coordination": 6.7, "bond_A": 2.143, "bader_charge_e": 2.68, "anions": ["4 O on 3 cations at 2.10 Å, -1.31 e", "4 O on 4 cations at 2.21 Å, -1.36 e"]}, "layers_of_cations_from_the_top": {"coordination": [7.0, 6.7, 6.7, 6.7, 7.0], "bond_A": [2.141, 2.14, 2.142, 2.14, 2.141], "bader_charge_e": [2.72, 2.67, 2.68, 2.67, 2.72]}, "spacings_between_them_A": [3.187, 3.178, 3.178, 3.187], "their_changes_from_the_crystal's_percent": [0.8, 0.6, 0.6, 0.9], "each_face's_anions_and_any_foreign_ones_inside": {"top": ["1 F on 1 cation at 2.02 Å, -0.75 e", "2 F on 2 cations at 2.21 Å, -0.78 e", "1 F on 3 cations at 2.24 Å, -0.80 e", "4 O on 3 cations at 2.10 Å, -1.30 e", "2 O on 4 cations at 2.19 Å, -1.34 e", "2 OH2 on 1 cation at 2.32 Å, +0.04 e"], "bottom": ["1 F on 1 cation at 2.02 Å, -0.75 e", "2 F on 2 cations at 2.21 Å, -0.78 e", "1 F on 3 cations at 2.24 Å, -0.80 e", "4 O on 3 cations at 2.10 Å, -1.30 e", "2 O on 4 cations at 2.19 Å, -1.34 e", "2 OH2 on 1 cation at 2.32 Å, +0.04 e"]}, "cell_A": [[6.76, 0.0, 0.0], [3.255, 6.566, 0.0], [0.0, 0.0, 31.8]], "fractional_positions": {"H": "0.1576 0.7619 0.7799; 0.6682 0.6794 0.7785; 0.2422 0.5244 0.7770; 0.6672 0.4728 0.7642; 0.0487 0.4229 0.2358; 0.4734 0.3715 0.2231; 0.0476 0.2164 0.2216; 0.5579 0.1341 0.2201", "F": "0.4568 0.2989 0.7749; 0.3477 0.0033 0.7459; 0.8074 0.2286 0.7394; 0.4127 0.5130 0.7013; 0.3027 0.3828 0.2988; 0.9080 0.6672 0.2606; 0.3680 0.8924 0.2542; 0.2586 0.5970 0.2251", "O": "0.1161 0.6582 0.7706; 0.5876 0.6214 0.7628; 0.7192 0.8764 0.7170; 0.1561 0.3624 0.7167; 0.1315 0.8866 0.6955; 0.7916 0.5454 0.6772; 0.3665 0.0627 0.6688; 0.7182 0.1830 0.6634; 0.0896 0.6094 0.6381; 0.4518 0.7219 0.6277; 0.0126 0.2420 0.6218; 0.6940 0.8895 0.6044; 0.4173 0.2686 0.5945; 0.0971 0.9166 0.5788; 0.6596 0.4361 0.5731; 0.0206 0.5530 0.5606; 0.3958 0.9692 0.5387; 0.7533 0.0905 0.5274; 0.3152 0.6120 0.5214; 0.9960 0.2596 0.5055; 0.7197 0.6357 0.4946; 0.4004 0.2834 0.4786; 0.9623 0.8050 0.4727; 0.3199 0.9262 0.4614; 0.6948 0.3428 0.4394; 0.0559 0.4595 0.4269; 0.6184 0.9790 0.4213; 0.2982 0.6271 0.4055; 0.0215 0.0062 0.3957; 0.7029 0.6537 0.3783; 0.2637 0.1738 0.3724; 0.6260 0.2862 0.3619; 0.9971 0.7129 0.3366; 0.3489 0.8332 0.3313; 0.9239 0.3504 0.3228; 0.5840 0.0092 0.3046; 0.5593 0.5334 0.2833; 0.9963 0.0195 0.2830; 0.1282 0.2743 0.2372; 0.5995 0.2376 0.2294", "Zr": "0.5101 0.1864 0.7157; 0.0256 0.6615 0.7002; 0.4804 0.7732 0.6970; 0.0119 0.2000 0.6878; 0.8117 0.5809 0.6102; 0.3386 0.0275 0.6013; 0.7687 0.1312 0.5996; 0.2979 0.5788 0.5887; 0.1130 0.9502 0.5110; 0.6413 0.3954 0.5027; 0.0744 0.5000 0.4974; 0.6028 0.9451 0.4890; 0.4175 0.3169 0.4113; 0.9467 0.7646 0.4004; 0.3768 0.8682 0.3988; 0.9038 0.3148 0.3898; 0.7035 0.6958 0.3122; 0.2351 0.1227 0.3031; 0.6899 0.2344 0.2998; 0.2052 0.7095 0.2844"}}, "run_times": ["a crystal's r²SCAN+rVV10 relaxation in VASP, with steps from PET-MAD (12 atoms): 274 s on 16 vCPUs (AMD EPYC).", "a search of the faces with the learned potential PET-MAD, 5 runs (60 to 76 atoms): 151 to 745 s each on 16 vCPUs (AMD EPYC, Intel Xeon).", "a film's r²SCAN+rVV10 relaxation in VASP, with steps from PET-MAD, 9 runs (60 to 76 atoms): 602 to 2,003 s each on 16 vCPUs (AMD EPYC, Intel Xeon).", "relaxations with the learned potential PET-MAD, 3 runs (60 to 76 atoms): 40 to 57 s each on 8 vCPUs (AMD EPYC, Intel Xeon).", "a film's single points in VASP, in r²SCAN+rVV10, r²SCAN, PBEsol and the LDA, with Bader's charges by critic2, 2 runs (60 to 76 atoms): 1,135 to 1,619 s each on 16 vCPUs (AMD EPYC).", "a film's one-shot HSE06 single point in VASP, after one in r²SCAN+rVV10 (76 atoms): 1,277 s on 32 vCPUs (AMD EPYC).", "a crystal's single points in VASP, in r²SCAN+rVV10, r²SCAN, PBEsol and the LDA, with Bader's charges by critic2 (12 atoms): 253 s on 8 vCPUs (AMD EPYC).", "a crystal's one-shot HSE06 single point in VASP, after one in r²SCAN+rVV10, 2 runs (12 atoms): 197 to 276 s each on 8 vCPUs (AMD EPYC).", "a crystal's single points in VASP, in r²SCAN+rVV10, r²SCAN, PBEsol and the LDA, with Bader's charges by critic2 (12 atoms): 179 s on 16 vCPUs (AMD EPYC).", "a film's one-shot HSE06 single point in VASP, after one in r²SCAN+rVV10 (60 atoms): 1,290 s on 16 vCPUs (AMD EPYC).", "a molecule's r²SCAN+rVV10 relaxation in VASP, and its single points in the other functionals (2 atoms): 496 s on 16 vCPUs (AMD EPYC)."]}